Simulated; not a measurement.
{"formula": "CuNi2IrO6", "space_group": "P1", "property": "magnetic ordering temperature, exchange couplings and magnons", "method": {"name": "r²SCAN linear response, with a classical Monte Carlo", "program": "The DFT code and UppASD 6.0.2", "known_error": "On insulators it came within a fifth of the measured ordering temperature for 10 of 16 in our first test, but within a quarter for only 3 of 11 in a second, where it gave 0.5 to 5 times the measured one."}, "notes": ["These values belong to the calculated collinear order, which may well not be the real one, and another order would have others.", "The spins are turned slightly, with all the electrons free to relax, and the energy is mapped on E = −Σ J e·e over pairs of unit vectors, so a positive J favours parallel spins.", "The response is on a k-mesh of 900 points, with 112 empty bands and a smearing of 0.1 eV.", "The response leaves out the U with which the crystal was relaxed.", "The Curie–Weiss temperature is much rougher than an ordering temperature, and can have the wrong sign where couplings compete.", "An element's sites are numbered as they come in the structure.", "The values leave out spin–orbit coupling.", "The remaining notes are on the crystal's structure and ground state.", "The magnetic orders were compared without spin–orbit coupling, which is strong on Ir, and can change which is lowest.", "r²SCAN+U can choose the wrong magnetic order, or give one to a crystal that really has none.", "Where Cu is beyond divalent, the gap and the moments can be false: r²SCAN with a U gave both to LaCuO₃, whose films are paramagnetic metals (Wang et al., arXiv:2504.07369, 2025).", "With a U, an order of the d orbitals can distort a crystal far more than it really does."], "caution": "Some of these results are doubtful; see the notes after them.", "values": {"curie_temperature_K": null}, "structure": {"cell": {"a": 4.964, "b": 5.099, "c": 5.31, "alpha": 63, "beta": 89.52, "gamma": 61.62}, "sites": [["Cu", "1a", 0, 0, 0], ["Ni", "1a", 0.2064, 0.5817, 0.6106], ["Ni", "1a", 0.7201, 0.5671, 0.1282], ["Ir", "1a", 0.5143, 0.9731, 0.5291], ["O", "1a", 0.1284, 0.0863, 0.3137], ["O", "1a", 0.307, 0.0863, 0.8129], ["O", "1a", 0.4443, 0.4242, 0.3409], ["O", "1a", 0.5915, 0.512, 0.7993], ["O", "1a", 0.7977, 0.7946, 0.3153], ["O", "1a", 0.9076, 0.7863, 0.8135]], "relaxed_in": "r²SCAN+U (U = 3 eV on Cu and 2.4 eV on Ni)", "starting_structure": "a calculated one from the Alexandria database"}, "ground_state": {"method": "r²SCAN+U", "program": "dft", "energy_above_hull_meV_per_atom": 67, "magnetic_order": "ferrimagnetic"}, "notes_on_the_results": {"notes": ["Since this calculation closes the gap, none of the figures below is given as a value.", "In this calculation it is a metal, although the ground state has a gap, so what follows are a metal's couplings and may be far from the insulator's. Its spins are Cu 0.65, Ni1 1.67, Ni2 1.50 and Ir 1.77 μB, with what they induce around them. The moment on O3 (0.21 μB) counts as induced, and not as a spin.", "The chief couplings in meV, each with the first atom's number of such neighbours and how their spins lie: Ni2–Ir −20.1 (1 at 2.74 Å, opposed), −18.3 (2 at 3.44 Å, opposed), −21.3 (1 at 3.49 Å, opposed); Cu–Ni1 +4.4 (1 at 2.80 Å, parallel); Ni1–Ir −16.4 (1 at 2.94 Å, opposed), −11.8 (1 at 2.94 Å, opposed), −17.1 (1 at 2.98 Å, opposed); Cu–Ni2 +2.1 (1 at 2.95 Å, parallel), +1.1 (1 at 2.97 Å, parallel); Cu–Ir +12.8 (1 at 3.99 Å, opposed). They are chosen by strength, number and nearness, and the strongest left out is Cu–Ir −10.7 (1 at 3.56 Å, opposed).", "All of one atom's couplings add up to: Cu +15.9, Ni1 +39.7, Ni2 +84.0, Ir +128 meV. In such a sum each counts as positive where it favours this order. The model fades them out between 7 and 14 Å, and each sum is of the faded ones, though the chief couplings are given whole. In the model, parallel spins lie 69 meV per spin above this order, with the structure held.", "Cooled in UppASD, the model ends in a spiral or canted state, 1.9 meV per spin below this order. That gain is 5.5% of the cooled state's energy. In that state the Cu–Ir pairs at 3.76 Å that are opposed in this order have a mean cosine of −0.03, and the Cu–Ir pairs at 3.99 Å that are opposed in this order have a mean cosine of −0.15.", "In a classical Monte Carlo (UppASD) the cooled state orders at 191 K, against 342 K in mean field. That state isn't the collinear order that was calculated. Couplings from small turns may not hold so far from the calculated order, so they suggest only that turning some spins would lower it. Pairs with the small moments of Cu carry 34% of the couplings. Such moments change their size as they turn, which the model leaves out, so the temperatures are rough. The Curie–Weiss temperature is −352 K. In a ferrimagnet the Curie–Weiss temperature describes only the susceptibility far above the transition, and says little about the transition itself.", "The remaining notes are on the crystal's structure and ground state.", "The crystal's relaxation began in space group R3 with 10 atoms in the primitive cell, and didn't keep that symmetry.", "The crystal has moments on Ir, which has no U, and in our tests on such compounds so narrow a gap in r²SCAN+U was typically a seventh of HSE06's."]}, "run_times": {"this_property": ["r²SCAN single point (10 atoms, 180 k-points, spin-polarised, light settings): 17 s on 16 vCPUs (Intel Xeon).", "r²SCAN single point with exchange couplings (10 atoms, 900 k-points, spin-polarised): 3.0 h on 16 vCPUs (Intel Xeon).", "UppASD, classical Heisenberg Monte Carlo temperature scan with the model's ground state (4 spins and 915 couplings per cell, supercells of some thousands of spins): 35 s on 16 vCPUs (AMD EPYC).", "Together these used 48 vCPU-hours."]}}